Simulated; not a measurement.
{"formula": "Cd3SnBr8", "space_group": "R-3m", "property": "electric field gradients and quadrupole couplings", "method": {"name": "r²SCAN+rVV10", "program": "dft", "known_error": "In our tests on 74 crystals, 83 quadrupole couplings of various elements lay typically 10% from the measured ones, and within 25% four times in five, though small ones can be far off."}, "notes": ["The gradients are for atoms at rest. Vzz is the tensor's principal value of largest size. A coupling is the size of eQVzz/h, for the isotope's tabulated quadrupole moment Q (Stone, IAEA, INDC(NDS)-0833, 2021). A site's number counts its element's sites in the structure's order.", "Spin–orbit coupling is left out, which can move the gradients at and beside Sn. In our tests it moved some heavy elements' by next to nothing, and Bi's in Bi₂Se₃ by over half.", "The remaining notes are on the crystal's structure and ground state.", "The gap of a halide in r²SCAN+rVV10 is typically 25 to 35% too narrow, by our tests."], "caution": "Some of these results are doubtful; see the notes after them.", "structure": {"cell": {"a": 8.138, "c": 18.921}, "sites": [["Cd", "9d", 0.5, 0, 0.5], ["Sn", "3b", 0, 0, 0.5], ["Br", "6c", 0, 0, 0.2486], ["Br", "18h", 0.1572, 0.8428, 0.0822]], "relaxed_in": "r²SCAN+rVV10", "starting_structure": "a calculated one from the Alexandria database"}, "values": {"sites": {"Cd": {"Vzz_1e21_V_per_m2": -1.63, "asymmetry": 0.91}, "Sn": {"Vzz_1e21_V_per_m2": 2.14, "asymmetry": 0.0}, "Br1": {"Vzz_1e21_V_per_m2": -6.66, "asymmetry": 0.0, "Vzz_axis": "along c", "isotope": "79Br", "quadrupole_coupling_size_MHz": 49.7, "highest_NQR_line_MHz": 24.8}, "Br2": {"Vzz_1e21_V_per_m2": 5.38, "asymmetry": 0.35, "Vzz_axis": "at right angles to c", "isotope": "79Br", "quadrupole_coupling_size_MHz": 40.2, "highest_NQR_line_MHz": 20.5}}}, "ground_state": {"method": "r²SCAN+rVV10", "program": "dft", "energy_above_hull_meV_per_atom": 26, "magnetic_order": "none"}, "notes_on_the_results": {"notes": ["By Löwdin's projections, Br1's p orbital along the axis of Vzz holds 1.89 electrons, and the two across it 1.86 each on average; Br2's p orbital along the axis of Vzz holds 1.84 electrons, and the two across it 1.83 each on average. These counts move charge from anions to cations, so they compare only between sites with like neighbours, and to about 0.03 electron. In our tests an imbalance of under 0.2 electron followed the gradient poorly.", "Where the asymmetry is near 1, Vzz's sign and axis say little.", "The remaining notes are on the crystal's structure and ground state.", "The crystal's relaxation began in space group C2/m with 12 atoms in the primitive cell, and ended within 0.03 Å of the higher symmetry of space group R-3m."]}, "run_times": {"this_property": ["r²SCAN+rVV10 single point with electric field gradients (12 atoms, 5×5×5 k-mesh): 27 s on 4 vCPUs (Intel Xeon).", "r²SCAN+rVV10 single point (12 atoms, 5×5×5 k-mesh): 39 s on 4 vCPUs (Intel Xeon).", "Together these used 4.4 vCPU-minutes."]}}